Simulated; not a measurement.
{"material": "amorphous Zr₅₃Hf₃₄P₁₃", "nominal_atomic_percent": {"Hf": 34.0, "P": 13.0, "Zr": 53.0}, "how_its_cells_were_made": "The learned potential PET-MAD-S 1.6 cooled 6 melts of about 100 atoms (starting temperature 2800 to 3100 K) at 31 to 34 K/ps, with its pressure corrected to DFT's, to 45% of their starting temperature, and then to 300 K in a few ps. VASP, in r²SCAN at one k-point, without spin, then relaxed each glass's atoms and volume at 0 K. So fast a quench leaves more disorder than a real glass has, and the composition may really crystallise or unmix.", "cell": "Number 5 of 5. One cell's values scatter about the glass's.", "atoms_in_the_cell": {"Hf": 33, "P": 12, "Zr": 52}, "structure": {"method": "A learned potential's quench, relaxed in r²SCAN by VASP.", "cubic_cell_side_angstrom": 12.779, "positions_angstrom": {"Hf": [[1.64, 0.29, 7.97], [1.45, 6.44, 10.37], [8.61, 6.07, 0.16], [10.12, 5.32, 4.6], [12.74, 9.2, 3.03], [6.02, 5.35, 7.71], [6.06, 4.75, 1.22], [12.54, 3.43, 4.48], [4.24, 12.23, 7.24], [4.03, 10.93, 4.33], [7.62, 6.65, 3.1], [0.24, 6.01, 3.2], [1.24, 12.17, 10.66], [0.84, 4.49, 0.1], [1.45, 10.81, 5.91], [11.22, 11.02, 5.04], [2.59, 1.16, 5.11], [2.39, 0.68, 0.12], [12.09, 0.27, 2.68], [8.61, 11.77, 9.97], [12.27, 1.39, 12.6], [9.04, 9.21, 4.15], [4.08, 1.14, 2.54], [9.51, 1.01, 0.97], [6.18, 9.32, 3.1], [6.64, 0.44, 8.26], [7.7, 2.95, 6.42], [4.35, 2.61, 7.16], [3.14, 8.73, 2.2], [3.1, 9.21, 11.79], [2.81, 10.14, 8.87], [11.95, 4.45, 9.42], [6.81, 10.89, 5.72]], "P": [[9.54, 5.48, 10.21], [8.35, 8.69, 1.58], [5.1, 7.04, 2.08], [6.2, 2.95, 9.03], [7.35, 5.32, 5.36], [9.85, 0.98, 11.12], [11.81, 9.04, 0.38], [8.2, 3.4, 0.49], [7.2, 9.83, 10.98], [5.02, 0.71, 12.64], [10.37, 9.81, 9.73], [6.07, 11.95, 3.05]], "Zr": [[11.38, 8.04, 5.5], [11.78, 1.25, 9.33], [10.94, 3.89, 1.77], [5.31, 3.58, 4.17], [4.4, 11.14, 1.09], [0.96, 10.83, 0.59], [6.01, 0.91, 5.1], [3.99, 4.4, 9.88], [5.3, 11.5, 10.83], [2.87, 5.89, 7.54], [4.05, 1.28, 10.07], [10.28, 3.46, 11.7], [1.42, 2.51, 2.31], [8.61, 12.2, 3.65], [11.98, 11.07, 8.16], [7.97, 7.65, 9.64], [10.07, 1.78, 4.17], [4.21, 8.77, 6.53], [3.09, 5.15, 2.36], [7.14, 1.63, 11.38], [10.8, 3.11, 6.84], [3.78, 6.33, 12.5], [3.86, 3.16, 0.0], [11.44, 6.46, 11.91], [0.15, 9.2, 10.72], [8.92, 2.75, 9.16], [7.52, 11.28, 0.55], [6.19, 8.25, 0.01], [4.53, 7.47, 9.59], [9.14, 5.62, 7.55], [10.56, 7.29, 2.03], [2.52, 4.37, 5.12], [11.12, 7.44, 8.94], [1.93, 7.89, 4.89], [4.87, 6.47, 4.66], [7.19, 7.88, 6.31], [1.34, 3.14, 7.49], [9.28, 0.16, 6.78], [6.93, 4.85, 10.84], [6.06, 10.02, 8.47], [9.24, 9.78, 7.28], [1.11, 7.44, 0.59], [12.5, 0.67, 5.81], [6.74, 1.48, 1.79], [10.33, 10.72, 1.79], [1.48, 2.6, 10.59], [11.12, 11.48, 11.75], [12.51, 5.68, 6.52], [9.44, 8.97, 11.99], [1.82, 11.73, 3.02], [8.11, 3.7, 3.2], [0.86, 8.32, 7.7]]}}, "density": {"method": "The volume that VASP's r²SCAN gave after the learned potential's quench.", "known_error": "Against 31 measured amorphous metals it was 3% high on average, and its root-mean-square error in a change was 9%.", "g_per_cm3": 8.76}, "resistivity": {"method": "Calculated by the Kubo–Greenwood formula, in r²SCAN without spin, by our plane-wave PAW DFT code, at 500 eV on a shifted 3×3×3 mesh. The formula's delta function is broadened to a half-width of 0.1 eV at 1/e of its height. The conductivity is averaged over the axes. The structure is VASP's relaxed one, with no thermal motion, so the temperature enters only by the Fermi function. Spin–orbit coupling, localisation beyond the cell, and a real sample's impurities, voids and surfaces are left out.", "known_error": "It narrowly missed our bar on 93 measured amorphous metals with under 40% of Mn, Fe and Co. It was about 10% low on average, and the root-mean-square error of the logarithm was 26% (32% among films), against 53% for one constant. By a split made afterwards, the 71 that are based on transition metals give 21% against 28%, with 83% of clearly different pairs in the right order, where our bar is 85%. All ten that measure over 300 µΩ cm came out at 0.4 to 0.7 of that. Only one of the 93 held nitrogen, and none was a boride or phosphide of an early transition metal.", "at_300_k_microohm_cm": 172.0, "at_other_broadenings_microohm_cm": {"0.05 eV": 176.0, "0.2 eV": 169.0, "0.4 eV": 163.0}, "notes_on_the_results": {"cautions": ["Among the checked alloys that were calculated at 100 to 200 µΩ cm, one constant did as well as this method (22%), so a small difference from another such alloy may not be real."]}}, "density_of_states": {"method": "Our sums over the same levels, in r²SCAN without spin, by our plane-wave PAW DFT code, each broadened by exp(−x²/s²) with s = 0.15 eV, and counting both spins.", "known_error": "It wasn't checked against measurements. A measured Sommerfeld coefficient is larger than the bare one, by the electrons' coupling to vibrations and spins.", "at_the_fermi_level_per_ev_and_atom": 1.0}, "run_times": ["r²SCAN ground state and Kubo–Greenwood sums in our DFT code (97 atoms): 447 s on 16 vCPUs (AMD EPYC)."]}